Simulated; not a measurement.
{"step": "SiIOH* → OH* + SiI*", "face": "tetragonal MoSi₂(110)", "about": "Part of a network of reactions for the thermal atomic layer deposition of MoSi2 on itself. The slab was cut from the crystal at rev-vdW-DF2's lattice (a = 3.215, c = 7.867 Å), and is 6.8 Å thick, with its lowest 50% of atoms held and Mo and Si outermost. In rev-vdW-DF2 its surface energy is 8% above that of the lowest face that was tried, (112), at chemical potentials midway between those of the film's equilibria with its two neighbouring solids. In rev-vdW-DF2's tests of this slab with Cl, CO and an adatom, a finer k-mesh than the energies' moved an energy of adsorption by up to 0.005 eV (0.2%), a wider cell (where the site was the same) by 0.007 eV (0.3%), and more held layers by 0.04 eV (2.1%), where the percentages are of those energies' mean size. The film is taken to be this form of the crystal, though it may grow in another, or be amorphous.", "method": "Plane-wave PAW DFT in our DFT code. rev-vdW-DF2 made the structures and vibrations, from starts that learned potentials proposed, and r²SCAN+rVV10, optB88-vdW and RPBE are single points on those structures. optB88-vdW is close kin to rev-vdW-DF2, so their agreement shows little, and RPBE has no dispersion, so it binds large fragments too weakly. A star marks what is adsorbed. Each fragment is alone in its cell on a clean face, where a film that grows is crowded and rough. Energies are electronic, with no zero-point energy unless they say so. The slab is Mo28Si56, with its lowest 42 atoms held, in a cell of 1.25 nm² by 22.5 Å, with a dipole correction. Its k-mesh is 2×2 shifted for structures and 3×3 for energies, which are extrapolated from a Gaussian smearing of 0.2 eV. Each energy had a search for lower electronic states. rev-vdW-DF2's also tested for a magnet, and the other methods have spin only where it found one. Wavenumbers are with the slab held still, so by the reduced mass the stretch of a bond to one of its atoms is too low, by up to about half where that atom is much the lighter. Reactants and products are each at their lowest found, and apart, from runs that aren't among those timed here. Atoms count as bonded within 1.22 times the sum of their covalent radii plus 0.1 Å, and hollows of different stacking aren't told apart.", "search": "The learned potential PET-MAD began 18 scans and 40 guesses with the bonds half made, and refined the lowest, which it also tried at 24 other places. Another learned potential climbed from 32 copies of the lowest tops. DFT tried 3 of the lowest paths, and a lower one may exist. Moves between sites and conformers are taken to be faster than the step. One calculator jumped between all these structures, which is the likely cause of any warning on its trajectory's energy.", "known_errors": ["Against 15 barriers of small molecules on Ru, Rh, Ir and NiAl, derived from measurements (three are those of functionals that match molecular beams, one of them RPBE), the mean absolute error was 0.41 eV (46% of the mean size) in rev-vdW-DF2, 0.50 (55%) in r²SCAN+rVV10, 0.35 (39%) in optB88-vdW and 0.16 (18%) in RPBE. On average rev-vdW-DF2 put the 7 from the gas 0.56 eV (77%) too low, the 5 splittings on the surface 0.29 eV (31%) too low and the 3 recombinations 0.28 eV (22%) too high. In rev-vdW-DF2, 29 differences between them of over 0.2 eV (0.87 on average) were 58% off, and 86% had the right sign. So rev-vdW-DF2 missed our pass mark (0.2 eV and 25%, with differences under 50% off and 85% right in sign). RPBE met it. Trends between faces are barely tested. No measured case had a halogen, a precursor or a large ligand, or was on Mo or a silicide.", "A random 162 steps were searched again on PET-MAD alone, about three times as hard and from another seed. In rev-vdW-DF2 its top was over 0.1 eV lower (about 14% of a typical barrier) in 24, and that much higher in 11. Only 10 of the lower ones were converged saddles that lead to the products, and those were at most 0.5 eV lower.", "As a test of the program alone, VASP made r²SCAN+rVV10 single points on the same structures for 1099 steps of smaller fragments without spin. Its barriers differed from our DFT code's by a mean 0.004 eV (0.6% of their mean size), and by at most 0.03."], "outcome": "The top is a saddle that was converged on DFT's forces, with a negative curvature along its mode. DFT relaxations from its two sides gave the structures before and after it. Those could stop at 0.05 eV/Å, so either may be a shelf and no true minimum.", "top_above_the_reactants_eV": {"rev-vdW-DF2": 0.95, "r²SCAN+rVV10": 1.14, "optB88-vdW": 0.93, "RPBE": 1.2, "range": "0.27 eV, 26% of their mean size (0.21 eV without RPBE)"}, "reaction_energy_eV": {"rev-vdW-DF2": 0.18, "r²SCAN+rVV10": 0.17, "optB88-vdW": 0.16, "RPBE": 0.33, "range": "0.17 eV, 81% of their mean size (0.02 eV without RPBE)", "signs": "agree"}, "rates": {"about": "By transition-state theory, at kT/h over the highest in free energy of the top and the two sides, with no tunnelling, diffusion or count of equivalent paths. Where two fragments meet, a constant is per site, and is to be multiplied by both coverages. The adsorbate's atoms vibrate harmonically on a rigid slab, with imaginary modes and those under 50 cm⁻¹ raised to that, which understates the entropy of what is loosely bound.", "°C": [200, 300, 400], "forward": {"rev-vdW-DF2_zero_point_change_to_the_top_eV": -0.03, "rev-vdW-DF2_prefactor_over_the_top_at_300_°C_per_s": "1.7e+12", "log10_rate_constant_per_s": {"rev-vdW-DF2": [2.4, 4.1, 5.3], "r²SCAN+rVV10": [0.4, 2.4, 3.9], "optB88-vdW": [2.6, 4.3, 5.5], "RPBE": [-0.3, 1.9, 3.5], "range": [2.9, 2.4, 2.0], "range_without_RPBE": [2.2, 1.9, 1.6]}}, "backward": {"rev-vdW-DF2_zero_point_change_to_the_top_eV": -0.04, "rev-vdW-DF2_prefactor_over_the_top_at_300_°C_per_s": "1.3e+13", "log10_rate_constant_per_s": {"rev-vdW-DF2": [5.3, 6.7, 7.7], "r²SCAN+rVV10": [3.2, 5.0, 6.2], "optB88-vdW": [5.3, 6.7, 7.7], "RPBE": [4.3, 5.9, 7.0], "range": [2.1, 1.7, 1.5], "range_without_RPBE": [2.1, 1.7, 1.5]}}}, "in_rev-vdW-DF2": {"apart": {"SiIOH*": "Si to 1 Mo and 2 Si; I to 1 Mo", "OH*": "O to 1 Mo and 1 Si", "SiI*": "Si to 2 Mo and 2 Si; I to 1 Mo"}, "along_the_path": {"before": {"eV_against_the_top_on_the_structures_mesh": -0.85, "parting_O1–Si3_Å": 1.65, "bonded": "Si to 1 Mo and 1 Si; I to 1 Mo"}, "top": {"eV_against_the_top_on_the_structures_mesh": 0.0, "parting_O1–Si3_Å": 2.02, "bonded": "O to 1 Si; Si to 1 Mo and 2 Si; I to 1 Mo"}, "after": {"eV_against_the_top_on_the_structures_mesh": -0.51, "parting_O1–Si3_Å": 3.46, "bonded": "O to 1 Mo and 1 Si; Si to 2 Mo and 2 Si; I to 1 Mo"}}, "at_the_top": {"bonds_to_the_slab_Å": {"O1–Si(s)": [1.9], "Si3–Si(s)": [2.43, 2.82], "Si3–Mo(s)": [2.49], "I4–Mo(s)": [2.79]}, "own_bonds_Å": {"O1–H2": 0.98, "O1–Si3": 2.02}, "bader_charge_e": -0.78, "bader_charges_e": {"O1": -1.4, "H2": 0.56, "Si3": 0.43, "I4": -0.37}, "work_function_eV": {"clean": 4.45, "with_it": 4.55}, "d_band_centre_of_the_bonded_atoms_when_clean_eV": -0.11, "largest_move_of_a_slab_atom_Å": 0.15, "wavenumbers_cm-1": "66i 29 40 111 140 150 190 260 387 590 713 3496", "structure_Å": "O1 0.00 0.00 1.80; H2 -0.38 0.65 2.44; Si3 1.86 -0.78 1.97; I4 2.25 -3.91 2.71; Si(s) 0.39 0.73 0.09; Si(s) 1.22 -1.96 -0.05; Mo(s) 2.98 0.13 -0.07; Mo(s) 2.13 -4.37 -0.04"}}, "run_times": ["a search for a fragment's poses with the learned potential PET-MAD (88 atoms): 668 s on 16 vCPUs (AMD EPYC).", "a search for a step's saddles with the learned potential PET-MAD (88 atoms): 1,759 s on 16 vCPUs (AMD EPYC).", "rev-vdW-DF2 search for a saddle and its ends in our DFT code, with the learned potential PET-MAD choosing the steps, 2 runs (88 atoms): 2,161 to 3,606 s each on 16 vCPUs (AMD EPYC, Intel Xeon).", "rev-vdW-DF2 relaxation of a slab in our DFT code (84 atoms): 23 s on 16 vCPUs (AMD EPYC).", "rev-vdW-DF2 single point on a slab in our DFT code, with a search for lower electronic states, 3 runs (84 to 88 atoms): 35 to 324 s each on 16 vCPUs (AMD EPYC, Intel Xeon).", "r²SCAN+rVV10 single point on a slab in our DFT code, with a search for lower electronic states, 2 runs (84 to 88 atoms): 161 to 251 s each on 16 vCPUs (AMD EPYC, Intel Xeon).", "optB88-vdW single point on a slab in our DFT code, with a search for lower electronic states, 2 runs (84 to 88 atoms): 42 to 63 s each on 16 vCPUs (AMD EPYC, Intel Xeon).", "RPBE single point on a slab in our DFT code, with a search for lower electronic states, 2 runs (84 to 88 atoms): 34 to 101 s each on 16 vCPUs (AMD EPYC, Intel Xeon).", "searches for saddles and their ends with a learned potential, and not DFT (88 atoms): 21 s on one shared H100.", "rev-vdW-DF2 force constants of an adsorbate by finite differences in our DFT code (88 atoms): 323 s on 16 vCPUs (AMD EPYC)."]}